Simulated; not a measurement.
{"formula": "LiCaAlF6", "space_group": "P-31c", "property": "Bader charges", "method": {"name": "r²SCAN, with Bader's analysis of the density", "program": "our DFT code", "known_error": "In our tests on over 100 crystals, our DFT code's and VASP's mean charges of an element differed by 0.01 e in the median, and by about 0.3 e at most, in perchlorates, where our DFT code's match a calculation with all the electrons."}, "notes": ["A Bader charge is not an oxidation state: in a salt it's usually smaller, and in an alloy it also counts how the atoms share the space.", "Our own script averages the atoms' charges, and gives any maximum of the density on a bond between two like atoms of a non-metal or metalloid to those atoms.", "The remaining notes are on the crystal's structure and ground state.", "The gap of a halide in r²SCAN is typically 25 to 35% too narrow, by our tests."], "structure": {"cell": {"a": 4.987, "c": 9.653}, "sites": [["Li", "2c", "1/3", "2/3", 0.25], ["Ca", "2b", 0, 0, 0], ["Al", "2d", "2/3", "1/3", 0.25], ["F", "12i", 0.0284, 0.3755, 0.6434]], "relaxed_in": "r²SCAN", "starting_structure": "a measured one from the Crystallography Open Database"}, "values": {"mean_charges_e": {"Li": 0.92, "Ca": 1.72, "Al": 2.64, "F": -0.88}, "mean_basin_volumes_Å3": {"Li": 2.8, "Ca": 11.9, "Al": 3.0, "F": 14.4}}, "ground_state": {"method": "r²SCAN", "program": "our DFT code", "energy_above_hull_meV_per_atom": 0, "magnetic_order": "none"}, "run_times": {"this_property": ["Our DFT code, r²SCAN single point with Bader charges (18 atoms, 256 k-points): 10 s on 4 vCPUs (AMD EPYC)."]}}